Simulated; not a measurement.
{"formula": "SrLa2P", "space_group": "R3m", "property": "electric field gradients and quadrupole couplings", "method": {"name": "r²SCAN+rVV10", "program": "dft", "known_error": "In our tests on 74 crystals, none a known magnet or with a U, 83 quadrupole couplings lay typically 10% from the measured ones, but small ones can be far off, and in four salts with nearly degenerate d orbitals Fe's Mössbauer splittings were mostly 1.6 to 3 times too large."}, "notes": ["The gradients are for atoms at rest. Vzz is the tensor's principal value of largest size. A coupling is the size of eQVzz/h, for the isotope's tabulated quadrupole moment Q (Stone, IAEA, INDC(NDS)-0833, 2021). A site's number counts its element's sites in the structure's order.", "The gradients are those of the magnetic state, whose order, uneven filling of the orbitals or slight distortion can give a site a gradient or an asymmetry that the structure's symmetry forbids. Where it makes a site's atoms differ, the largest is given. An NQR line leaves out the hyperfine field of that order, which would split it.", "The remaining notes are on the crystal's structure and ground state.", "r²SCAN+rVV10 can give a metal moments that are too large, or that the real one lacks, and can choose the wrong order."], "caution": "Some of these results are doubtful; see the notes after them.", "structure": {"cell": {"a": 4.165, "c": 31.12}, "sites": [["Sr", "3a", 0, 0, 0], ["La", "3a", 0, 0, 0.2191], ["La", "3a", 0, 0, 0.4463], ["P", "3a", 0, 0, 0.8325]], "relaxed_in": "r²SCAN+rVV10", "starting_structure": "a calculated one from the Alexandria database"}, "values": {"sites": {"Sr": {"Vzz_1e21_V_per_m2": -2.53, "asymmetry": 0.0, "isotope": "87Sr", "quadrupole_coupling_size_MHz": 18.7, "highest_NQR_line_MHz": 3.11}, "La1": {"Vzz_1e21_V_per_m2": -1.05, "asymmetry": 0.0, "Vzz_axis": "along c", "isotope": "139La", "quadrupole_coupling_size_MHz": 5.24, "highest_NQR_line_MHz": 1.12}, "La2": {"Vzz_1e21_V_per_m2": 1.56, "asymmetry": 0.0, "Vzz_axis": "along c", "isotope": "139La", "quadrupole_coupling_size_MHz": 7.77, "highest_NQR_line_MHz": 1.67}, "P": {"Vzz_1e21_V_per_m2": 0.5, "asymmetry": 0.0}}}, "ground_state": {"method": "r²SCAN+rVV10", "program": "dft", "energy_above_hull_meV_per_atom": 55, "magnetic_order": "ferromagnetic"}, "notes_on_the_results": {"notes": ["At Sr and P, a coarser mesh of k-points may change the gradient by up to a quarter, or by 0.04 × 10²¹ V/m² where it is small."]}, "run_times": {"this_property": ["r²SCAN+rVV10 single point with electric field gradients, 2 runs (4 atoms, spin-polarised): 93 s (2,646 k-points) and 3.4 min (7,744 k-points) on 16 vCPUs (AMD EPYC)."]}}